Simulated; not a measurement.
{"material": "amorphous Hf₀.₆Si₀.₄O₁.₄₅N₀.₃₆ on GaN", "family": "amorphous insulators on GaN and silicon carbide", "design": {"channel": "GaN", "host": "Hf", "guest": "Si", "share": 0.4, "nitrogen": 0.2}, "what": "one cell of amorphous Hf₀.₆Si₀.₄O₁.₄₅N₀.₃₆", "formula": "Hf23N14O55Si15", "method": "Quenched from the melt with the learned potential PET-MAD, which also gave the vibrations, and relaxed with its cell in r²SCAN (our DFT code). The gap with vibrations is from one snapshot, so its difference from the gap at rest is noisy. A gap is at Γ. It passes over one filled level for every 20 anions, and up to as many empty ones that are spread over fewer than ten atoms. The optical permittivity is from r²SCAN in VASP.", "check_against_measurements": {"summary": "Barriers for holes were compared with 18 photoemission values from three groups, mostly of simple oxides on GaN. A change of insulator within one group's values was 0.63 eV off, against 1.03 eV for predicting no change, but among the metal oxides alone it was hardly better than predicting no change. Barriers for electrons failed the same check (1.6 eV off, no better than no change), and oxynitrides, the interface's own dipole and the other properties are unchecked.", "properties": {"barrier for holes": {"bar": "missed, with an error in a change of 0.63 eV, where 0.5 was allowed and predicting no change gives 1.03", "least_change_taken_as_resolved": "0.65 eV"}}, "failed": {"barrier for electrons": "an error in a change of 1.63 eV, against a bar of 0.50 and 1.60 for predicting no change"}}, "known_limit": "Against 12 measured cases on GaN and SiC, ten of this method's conduction edges were within about 0.8 eV, as often high as low. MgO's was about 3 eV too low, and that of an oxide of Al and Ti 1.5 eV too high. So a change in the barrier for electrons between insulators was no better than predicting none.", "caveats": ["By our own rule, a cell is partly crystallised if its cations' strongest Bragg peak is over half a perfect crystal's. Glassy ones have 0.15 to 0.4 of it, and some lie between.", "The hybrid's gaps of these glasses can miss those of real films by about 2 eV either way. Silica's is 9.9 eV against a measured 8.9 (Afanas'ev and Stesmans, 2000), and MgO's barriers on GaN are 2.3 eV for holes and 0.1 for electrons, against a measured 1.2 and 2.8 (Supardan and colleagues, 2019)."], "quench_ps": 13.8, "partly_crystallised": false, "density_g_cm3": 6.449, "optical_permittivity_zz": 3.696, "gap_ev": {"r2scan": 3.84, "hse06": 4.788, "dielectric_dependent_pbe0": 5.724, "dielectric_dependent_pbe0_with_vibrations": 5.591}, "cations": {"Hf": {"anions_around": 6.217, "median_bond_angstrom": 2.112}, "Si": {"anions_around": 4.067, "median_bond_angstrom": 1.67}}, "largest_force_left_ev_angstrom": 0.023, "structure_from_learned_potential": {"lattice_angstrom": [[11.375, 0.0, 0.0], [0.0, 11.375, 0.0], [0.0, 0.0, 11.375]], "sites_fractional": [["O", 0.9261, 0.9285, 0.7313], ["O", 0.3157, 0.4162, 0.6877], ["O", 0.9727, 0.559, 0.8839], ["O", 0.4397, 0.3218, 0.0355], ["N", 0.7441, 0.5063, 0.119], ["O", 0.3601, 0.8152, 0.8837], ["Hf", 0.8642, 0.6731, 0.5002], ["Hf", 0.6126, 0.6405, 0.1566], ["Si", 0.4679, 0.8785, 0.8107], ["Hf", 0.9182, 0.9513, 0.8973], ["Hf", 0.3231, 0.1797, 0.3686], ["Hf", 0.1165, 0.6044, 0.2655], ["Hf", 0.4258, 0.447, 0.3827], ["N", 0.2396, 0.8412, 0.5654], ["O", 0.1189, 0.5455, 0.7257], ["O", 0.8723, 0.1321, 0.8883], ["Hf", 0.8562, 0.5082, 0.2675], ["O", 0.6855, 0.3717, 0.9176], ["O", 0.6319, 0.787, 0.2786], ["Si", 0.7767, 0.8298, 0.2606], ["O", 0.3919, 0.1232, 0.5245], ["O", 0.0698, 0.961, 0.4358], ["Si", 0.6805, 0.5022, 0.9827], ["Hf", 0.4376, 0.6412, 0.8955], ["O", 0.5079, 0.5161, 0.7597], ["O", 0.7681, 0.8568, 0.9251], ["N", 0.4585, 0.9513, 0.6855], ["O", 0.3402, 0.6462, 0.7239], ["N", 0.55, 0.988, 0.1895], ["Si", 0.0636, 0.0739, 0.3456], ["Si", 0.8101, 0.9248, 0.6414], ["Hf", 0.3794, 0.9447, 0.5256], ["O", 0.9813, 0.345, 0.0055], ["Si", 0.5176, 0.8795, 0.2896], ["O", 0.0768, 0.0461, 0.9141], ["N", 0.6246, 0.1719, 0.2925], ["N", 0.9354, 0.1502, 0.3775], ["O", 0.9959, 0.8076, 0.988], ["Hf", 0.3587, 0.4787, 0.1047], ["O", 0.3576, 0.097, 0.0953], ["O", 0.7127, 0.0027, 0.7112], ["N", 0.4749, 0.234, 0.7585], ["Si", 0.6622, 0.7617, 0.9212], ["Si", 0.399, 0.5284, 0.6631], ["O", 0.0336, 0.7488, 0.5578], ["O", 0.8773, 0.1959, 0.1561], ["O", 0.2552, 0.9161, 0.0571], ["O", 0.156, 0.2451, 0.1356], ["Hf", 0.4468, 0.9218, 0.0537], ["O", 0.1833, 0.1679, 0.6771], ["O", 0.5105, 0.8899, 0.4289], ["Hf", 0.041, 0.1886, 0.7724], ["O", 0.5776, 0.3682, 0.4198], ["O", 0.1736, 0.26, 0.8892], ["Si", 0.8658, 0.1381, 0.5136], ["N", 0.6655, 0.1548, 0.0662], ["O", 0.7935, 0.3383, 0.3278], ["O", 0.3279, 0.3261, 0.4743], ["O", 0.1576, 0.1747, 0.3849], ["N", 0.7331, 0.6294, 0.9207], ["O", 0.1568, 0.7626, 0.3614], ["Hf", 0.3307, 0.2472, 0.6427], ["N", 0.5207, 0.9851, 0.9046], ["O", 0.7413, 0.2126, 0.5046], ["O", 0.9772, 0.5886, 0.1492], ["O", 0.329, 0.4635, 0.9087], ["O", 0.3095, 0.6445, 0.0214], ["Hf", 0.2226, 0.8843, 0.2417], ["Hf", 0.1766, 0.7115, 0.6777], ["Hf", 0.8085, 0.2454, 0.0024], ["Si", 0.0668, 0.3547, 0.1208], ["N", 0.5316, 0.5291, 0.0042], ["O", 0.7833, 0.7911, 0.606], ["Hf", 0.1866, 0.7746, 0.982], ["Si", 0.6806, 0.0697, 0.1945], ["O", 0.988, 0.5861, 0.3821], ["Hf", 0.5648, 0.0763, 0.7585], ["O", 0.1523, 0.7383, 0.153], ["Hf", 0.1768, 0.0959, 0.0563], ["O", 0.7912, 0.7391, 0.15], ["O", 0.9397, 0.1759, 0.6292], ["O", 0.859, 0.8008, 0.3677], ["Hf", 0.4984, 0.1948, 0.1416], ["O", 0.1345, 0.7856, 0.8172], ["O", 0.4855, 0.5418, 0.2329], ["Hf", 0.4881, 0.37, 0.8702], ["O", 0.1642, 0.4573, 0.072], ["N", 0.9968, 0.377, 0.249], ["O", 0.8942, 0.5568, 0.6435], ["O", 0.3127, 0.996, 0.354], ["O", 0.0032, 0.3687, 0.7693], ["O", 0.4235, 0.5491, 0.5264], ["O", 0.8367, 0.9994, 0.5234], ["Si", 0.1184, 0.8361, 0.4809], ["O", 0.5649, 0.7653, 0.8059], ["O", 0.7803, 0.9682, 0.2206], ["O", 0.3999, 0.3006, 0.2567], ["Hf", 0.8927, 0.6632, 0.0131], ["Si", 0.675, 0.2702, 0.3901], ["Hf", 0.1463, 0.4248, 0.8901], ["N", 0.1047, 0.0198, 0.209], ["N", 0.5541, 0.7637, 0.0294], ["O", 0.4016, 0.823, 0.2225], ["Si", 0.9092, 0.2593, 0.2795], ["O", 0.2701, 0.512, 0.2721], ["O", 0.7581, 0.5834, 0.3888], ["Si", 0.9778, 0.5119, 0.7443]]}, "structure_after_r2scan": {"lattice_angstrom": [[11.046, 0.119, -0.388], [0.119, 11.533, 0.275], [-0.388, 0.275, 11.345]], "sites_fractional": [["O", 0.9352, 0.8897, 0.7185], ["O", 0.3641, 0.4055, 0.6945], ["O", 0.9736, 0.5408, 0.8798], ["O", 0.4322, 0.325, 0.0262], ["N", 0.7497, 0.5121, 0.123], ["O", 0.3459, 0.8312, 0.8781], ["Hf", 0.8625, 0.6695, 0.484], ["Hf", 0.6227, 0.6378, 0.1798], ["Si", 0.4572, 0.897, 0.8097], ["Hf", 0.8943, 0.9516, 0.8667], ["Hf", 0.301, 0.1961, 0.354], ["Hf", 0.1233, 0.624, 0.2706], ["Hf", 0.4221, 0.4531, 0.3871], ["N", 0.2471, 0.8453, 0.5764], ["O", 0.1192, 0.5333, 0.7184], ["O", 0.7985, 0.1165, 0.8795], ["Hf", 0.8711, 0.5017, 0.2652], ["O", 0.6886, 0.3839, 0.9237], ["O", 0.6426, 0.7987, 0.2799], ["Si", 0.7863, 0.8367, 0.2504], ["O", 0.4026, 0.1318, 0.5034], ["O", 0.0629, 0.9581, 0.4343], ["Si", 0.6767, 0.5109, 0.9875], ["Hf", 0.4288, 0.6486, 0.9003], ["O", 0.5288, 0.5279, 0.7735], ["O", 0.7651, 0.8501, 0.9348], ["N", 0.4648, 0.985, 0.6906], ["O", 0.3461, 0.6407, 0.7178], ["N", 0.5534, 0.0007, 0.1919], ["Si", 0.0531, 0.0727, 0.3452], ["Si", 0.8083, 0.8992, 0.6322], ["Hf", 0.388, 0.9545, 0.5272], ["O", 0.9854, 0.2783, 0.0244], ["Si", 0.527, 0.8928, 0.2953], ["O", 0.0491, 0.06, 0.8942], ["N", 0.6269, 0.1802, 0.2895], ["N", 0.9205, 0.141, 0.3808], ["O", 0.9915, 0.8157, 0.9725], ["Hf", 0.367, 0.4733, 0.1076], ["O", 0.3481, 0.1011, 0.0858], ["O", 0.7294, 0.967, 0.727], ["N", 0.5126, 0.2308, 0.768], ["Si", 0.651, 0.7648, 0.9286], ["Si", 0.422, 0.5329, 0.6657], ["O", 0.0375, 0.7424, 0.5465], ["O", 0.8298, 0.1868, 0.1707], ["O", 0.2384, 0.9321, 0.0522], ["O", 0.1836, 0.2385, 0.1692], ["Hf", 0.4431, 0.9267, 0.0585], ["O", 0.2171, 0.1805, 0.6846], ["O", 0.5192, 0.8955, 0.4351], ["Hf", 0.0671, 0.1896, 0.7616], ["O", 0.5742, 0.3632, 0.4316], ["O", 0.1816, 0.2532, 0.9071], ["Si", 0.8612, 0.122, 0.5162], ["N", 0.6418, 0.1642, 0.0528], ["O", 0.7905, 0.3431, 0.3396], ["O", 0.3208, 0.3316, 0.4675], ["O", 0.1425, 0.1707, 0.4006], ["N", 0.7271, 0.6345, 0.9195], ["O", 0.1675, 0.7733, 0.3637], ["Hf", 0.3704, 0.2378, 0.6347], ["N", 0.524, 0.9804, 0.9157], ["O", 0.74, 0.2063, 0.514], ["O", 0.9884, 0.5861, 0.148], ["O", 0.3216, 0.4771, 0.9018], ["O", 0.3035, 0.6466, 0.0249], ["Hf", 0.2178, 0.8994, 0.2386], ["Hf", 0.1759, 0.7021, 0.6775], ["Hf", 0.7912, 0.2403, 0.995], ["Si", 0.0739, 0.3326, 0.1308], ["N", 0.527, 0.529, 0.0137], ["O", 0.7726, 0.7755, 0.5844], ["Hf", 0.183, 0.7836, 0.981], ["Si", 0.6932, 0.0876, 0.1908], ["O", 0.9961, 0.5798, 0.3825], ["Hf", 0.6097, 0.0799, 0.8021], ["O", 0.15, 0.7535, 0.1525], ["Hf", 0.1633, 0.1113, 0.0489], ["O", 0.8013, 0.7441, 0.1479], ["O", 0.949, 0.1463, 0.6329], ["O", 0.8776, 0.8029, 0.3606], ["Hf", 0.4885, 0.1973, 0.1432], ["O", 0.1275, 0.7443, 0.8222], ["O", 0.4885, 0.544, 0.2407], ["Hf", 0.4871, 0.3728, 0.8637], ["O", 0.1575, 0.4366, 0.0692], ["N", 0.9881, 0.3555, 0.2433], ["O", 0.8869, 0.5499, 0.6299], ["O", 0.3079, 0.0098, 0.35], ["O", 0.0034, 0.36, 0.7653], ["O", 0.4352, 0.5533, 0.5275], ["O", 0.819, 0.989, 0.5207], ["Si", 0.1246, 0.8374, 0.482], ["O", 0.5489, 0.7761, 0.8094], ["O", 0.7879, 0.9731, 0.2089], ["O", 0.3976, 0.3214, 0.2465], ["Hf", 0.8907, 0.6739, 0.0096], ["Si", 0.6717, 0.2699, 0.3949], ["Hf", 0.1506, 0.4232, 0.892], ["N", 0.089, 0.0323, 0.2055], ["N", 0.5497, 0.7599, 0.0381], ["O", 0.4037, 0.8381, 0.228], ["Si", 0.8902, 0.2536, 0.284], ["O", 0.2668, 0.5199, 0.2726], ["O", 0.7506, 0.5945, 0.3546], ["Si", 0.9745, 0.5039, 0.7383]]}, "run_times": ["r²SCAN and HSE06 on the channel's crystal in our DFT code (4 atoms): 11 s on 16 vCPUs (Intel Xeon).", "melt, quench and vibrations of the glass with PET-MAD, 6 runs (107 atoms): 1,753 to 2,466 s each on 4 vCPUs (AMD EPYC).", "r²SCAN relaxation of the glass in our DFT code, 6 runs (107 atoms): 233 to 1,098 s each on 16 vCPUs (Intel Xeon).", "levels of the glass in our DFT code, once with HSE06 and twice with dielectric-dependent PBE0, 6 runs (107 atoms): 593 to 858 s each on 16 vCPUs (Intel Xeon).", "melt and quench of the insulator on the channel with PET-MAD, 10 runs (289 atoms): 1,065 to 2,572 s each on 16 vCPUs (AMD EPYC).", "r²SCAN relaxation of the stack in our DFT code, 10 runs (379 atoms): 471 to 1,973 s each on 16 vCPUs (AMD EPYC, Intel Xeon)."]}